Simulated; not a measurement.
{"formula": "Cu2NiAl", "space_group": "Pmmn", "property": "optical response and colour of a metal", "method": {"name": "r²SCAN", "program": "dft", "known_error": "In our tests on 21 metals, its reflectance near 633 nm missed the measured one by 4 percentage points in the median, but by 19 to 28 in copper, TiN and AuAl₂, and in an earlier test by 38 in VN."}, "notes": ["The spectrum is that of independent particles, without local fields or spin–orbit coupling. The free electrons' damping isn't calculated, but taken as 0.1 eV. The transitions between bands are smeared by 0.1 eV, and their lifetimes, which would smooth peaks and dips, are left out.", "A reflectance is a flat surface's at normal incidence, and the colour is that of its mirror reflection in daylight. They and ε are means over polarisations. The film is free-standing and has that mean ε, and the sunlight is AM1.5G. The sphere is far smaller than the wavelength, and a value for a range is a mean over photon energy.", "r²SCAN puts the filled d bands of Cu too high, so any transitions from them begin too low, in a true metal by some tenths of an eV.", "The lowest plasmon is taken as the first energy at which ε₁ rises through zero with an ε₂ under 2, or under 5 if that zero is sharp. The strongest peak of energy loss can lie far higher. Over 8 eV ε₁ often grazes zero, so the plasmon can be many eV wide, and another zero could have counted. Its energy hasn't been tested against measurement."], "caution": "The crystal's structure or ground state is in some doubt; see the notes after the results.", "structure": {"origin_choice": 2, "cell": {"a": 4.118, "b": 5.014, "c": 4.506}, "sites": [["Cu", "4e", 0.25, 0.0004, 0.1569], ["Ni", "2a", 0.25, 0.25, 0.6578], ["Al", "2b", 0.25, 0.75, 0.6531]], "relaxed_in": "r²SCAN", "starting_structure": "a calculated one from the Open Quantum Materials Database"}, "values": {"unscreened_plasma_energy_of_free_electrons_eV": 6.81, "least_unscreened_plasma_energy_over_polarisations_eV": 6.07, "polarisation_of_plasmon_and_onset": "along a", "lowest_plasmon_eV": 16.44, "interband_onset_eV": null, "reflectance_percent": {"450 nm": 53, "550 nm": 59, "633 nm": 66, "650 nm": 67}, "permittivity_at_633_nm": {"ε1": -9.8, "ε2": 14}, "interband_ε2": {"0.5 eV": 31, "0.75 eV": 17, "1 eV": 18, "1.25 eV": 25, "1.5 eV": 21, "2 eV": 13, "3 eV": 9.2, "5 eV": 8.3}, "plasmonic_quality_−ε1/ε2_at_633_nm": 0.71, "colour_CIELAB": {"L*": 82, "a*": 2, "b*": 6, "C*": 6}, "sunlight_absorbed_by_an_opaque_piece_percent": 31, "daylight_through_a_10_nm_film_percent": 32, "width_of_hyperbolic_range_eV": 0.0, "absorption_of_a_small_sphere_in_water_um2_per_um3": {"400 to 700 nm": 23, "700 to 1350 nm": 4.3}, "mean_interband_ε2_from_800_to_2500_nm": 21}, "ground_state": {"method": "r²SCAN", "program": "dft", "energy_above_hull_meV_per_atom": 60, "magnetic_order": "none"}, "notes_on_the_results": {"notes": ["The free electrons' plasma energy is 6.81 eV (7.6 along a, 6.7 along b and 6.1 along c). The plasmon is given for light polarised along a, where the crystal conducts best. That polarisation's ε₁ first rises through zero at 4.16 eV, but with an ε₂ of 5.7 that is too damped to count as a plasmon. The lowest zero that is sharp, or has little loss, is the plasmon at 16.44 eV.", "Up to 8 eV, the mean ε₂ of the transitions between bands has local peaks of 25 at 1.3 eV and 9.0 at 5.2 eV. For light polarised along a, the ε₂ of the transitions between bands is already over 1 at 0.3 eV, the lowest energy that is looked at, so no onset is given. A clear window, in which it stays under 1 just above the plasmon, is looked for only where the plasmon lies under 5 eV.", "At 633 nm, depending on the polarisation, it reflects 69% along a, 65% along b and 62% along c, a contrast of 7 points.", "Between 0.5 and 5 eV, a small sphere of it in water absorbs with its most prominent peak at 3.52 eV, where its cross-section for each volume is 53 μm² per μm³ and ε is −2.4 + 6.3i for the polarisation that absorbs most. The sphere's plasmon needs ε₁ near −3.5 and a small ε₂.", "From 4.80 eV to 5.27 eV, ε₁ is negative for one polarisation and positive for another, and that is the widest of several such stretches. But to count as hyperbolic it has to be larger in size than ε₂ in both, and no such range is 0.05 eV wide. Within that stretch it comes nearest at 5.16 eV, where ε is 1.4 + 9.2i along a, −1.1 + 8.1i along b and −0.18 + 9.4i along c.", "The remaining notes are on the crystal's structure and ground state.", "Another structure of this formula, one from Alexandria in space group P4/mmm, lies 7 meV per atom below the crystal."]}, "run_times": {"this_property": ["r²SCAN single point with independent-particle optics (8 atoms, 672 k-points, 336-point k-mesh for the optics, 103 bands, k·p interpolation between the k-points): 2.5 min on 4 vCPUs (Intel Xeon)."]}}